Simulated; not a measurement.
{"formula": "C13H12O6", "space_group": "P2_1", "property": "effective masses", "method": {"name": "r²SCAN+rVV10 without spin–orbit coupling or phonons, as the bare bands' conductivity masses, averaged over each edge's carriers at 300 K", "program": "The DFT code and BoltzTraP2 26.3.1"}, "notes": ["A carrier's mass is the harmonic mean over directions.", "The distance to the next band is the least at one k-point, among the states within 0.1 eV of the edge.", "A density-of-states mass gives the effective density of states at 300 K, and can lie under the conductivity mass where a band isn't parabolic.", "Values are capped at 50 mₑ. A heavier mass is only rough, and the interpolation's noise can make it far too light.", "Coordinates of k are in the reciprocal axes of the conventional cell.", "The remaining notes are on the crystal's structure and ground state.", "In a crystal of molecules, the gap in r²SCAN+rVV10 was typically 35 to 45% narrower than by G₀W₀ in our tests."], "structure": {"cell": {"a": 5.596, "b": 7.684, "c": 12.844, "beta": 97.95}, "sites": [["C", "2a", 0.0266, 0, 0.0231], ["C", "2a", 0.0189, 0.3996, 0.5671], ["C", "2a", 0.0849, 0.9793, 0.3529], ["C", "2a", 0.1012, 0.9009, 0.5352], ["C", "2a", 0.1508, 0.437, 0.1453], ["C", "2a", 0.1925, 0.5638, 0.2376], ["C", "2a", 0.2333, 0.4546, 0.9676], ["C", "2a", 0.3091, 0.0601, 0.3755], ["C", "2a", 0.322, 0.9851, 0.5579], ["C", "2a", 0.3549, 0.4727, 0.0807], ["C", "2a", 0.3879, 0.6892, 0.2077], ["C", "2a", 0.4268, 0.0651, 0.4779], ["C", "2a", 0.4469, 0.9897, 0.6686], ["H", "2a", -0.0093, 0.9792, 0.2731], ["H", "2a", 0.0215, 0.836, 0.5968], ["H", "2a", 0.0255, 0.6263, 0.2527], ["H", "2a", 0.132, 0.3031, 0.1704], ["H", "2a", 0.1921, 0.3358, 0.5845], ["H", "2a", 0.2363, 0.3152, 0.9469], ["H", "2a", 0.3516, 0.8277, 0.2115], ["H", "2a", 0.3828, 0.8828, 0.7151], ["H", "2a", 0.3924, 0.1196, 0.3128], ["H", "2a", 0.3996, 0.6284, 0.5038], ["H", "2a", 0.4884, 0.8878, 0.9006], ["H", "2a", 0.4942, 0.5467, 0.9], ["O", "2a", 0.0691, 0.9837, 0.9239], ["O", "2a", 0.1827, 0.0443, 0.0931], ["O", "2a", 0.3009, 0.4808, 0.33], ["O", "2a", 0.3188, 0.559, 0.8918], ["O", "2a", 0.4068, 0.1517, 0.7194], ["O", "2a", 0.416, 0.6513, 0.1022]], "relaxed_in": "r²SCAN+rVV10", "starting_structure": "a measured one from the Crystallography Open Database"}, "values": {"electron_mass_mₑ": 20, "electron_masses_by_direction_mₑ": {"along b": 10, "along a": 18, "normal to the ab plane": "over 50"}, "electron_density_of_states_mass_mₑ": 16, "effective_density_of_conduction_states_at_300_K_per_cm3": 1.6e+21, "conduction_bottom_at": "near k = (0.22, 0, −0.33)", "distance_to_the_next_conduction_band_eV": 0.0, "hole_mass_mₑ": 4.2, "hole_masses_by_direction_mₑ": {"along a": 1.8, "along b": 6.6, "normal to the ab plane": "over 50"}, "hole_density_of_states_mass_mₑ": 7.0, "effective_density_of_valence_states_at_300_K_per_cm3": 4.6e+20, "valence_top_at": "near k = (0.44, 0, −0.33)", "distance_to_the_next_valence_band_eV": 0.0}, "ground_state": {"method": "r²SCAN+rVV10", "program": "dft", "energy_above_hull_meV_per_atom": 266, "magnetic_order": "none"}, "notes_on_the_results": {"notes": ["Electrons, whose edge lies at a point near k = (0.22, 0, −0.33): 10.5 mₑ along b, 18.5 along a and 2500 normal to the ab plane, with a harmonic mean of 20.0. Their density-of-states mass, with all bands and valleys, is 15.9 mₑ. At the edge's own wavevector, the next band lies 0.14 eV higher. Among the states within 0.1 eV of the edge, that vertical distance falls to zero.", "Holes, whose edge lies at a point near k = (0.44, 0, −0.33): 1.80 mₑ along a, 6.59 along b and 15000 normal to the ab plane, with a harmonic mean of 4.24. Their density-of-states mass, with all bands and valleys, is 7.00 mₑ. At the edge's own wavevector, the next band lies 0.05 eV lower. Among the states within 0.1 eV of the edge, that vertical distance falls to zero.", "The remaining notes are on the crystal's structure and ground state.", "Its volume ends 6% smaller than in the measured structure from which it began. The calculation leaves out thermal and zero-point expansion."], "on_the_method": {"known_error": "We have no test on crystals of molecules or on bands as narrow as its electrons' and holes', whose masses depend strongly on the functional, and whose real carriers often hop as small polarons."}}, "run_times": {"this_property": ["r²SCAN+rVV10 single point with band energies, 6 runs (62 atoms, 16 k-points): from 11 s (bands at 1 k-point) to 4.2 min (bands at 320 k-points) on 16 vCPUs (Intel Xeon), summing to 12 min.", "BoltzTraP2, band interpolation and Boltzmann transport (62 atoms, 8 bands, 448 irreducible k-points): 4 s on 4 vCPUs (AMD EPYC).", "Together these used 3.3 vCPU-hours."]}}